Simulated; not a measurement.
{"formula": "Na2TiSi4O11", "space_group": "I4/m", "property": "phonon spectrum", "method": {"name": "harmonic phonons by finite displacements in r²SCAN", "program": "Our DFT code for the forces and phonopy 4.13 for the interpolation, with our own scripts for the force constants and sums", "known_error": "In our tests of r²SCAN, 11 of 136 crystals with a measured structure had an imaginary mode, and in 7 crystals whose lowest mode was at 20i to 73i cm⁻¹, VASP's lay within 9 cm⁻¹ of it."}, "notes": ["The force constants are from frozen waves at 4 distinct wavevectors, on a superlattice that is at least 15 Å across.", "The LO–TO splitting is from Born charges and ε∞ found by perturbation theory in our DFT code with r²SCAN.", "The optical frequencies at Γ are without the shift of the longitudinal modes.", "The zone's boundary is listed only where a wave doubles the cell.", "The dispersion's lines are in the reciprocal axes of the conventional cell, and run from Γ up to the wave that doubles the primitive cell. A point with * is interpolated, which is least sure for the lowest branches, and can make a real mode imaginary. At ζ = 0 the longitudinal modes have their shift for that direction. Only the lowest and the highest modes are listed, and … stands for the rest.", "A negative frequency is an imaginary one.", "Wavevectors q are in the reciprocal axes of the conventional cell. After ≡ comes the shortest equivalent one.", "The remaining notes are on the crystal's structure and ground state.", "In a wide-gap oxide of Ti, V, Nb, Ta, Mo or W, the gap in r²SCAN is typically 0 to 15% below the measured edge of absorption, by our tests."], "caution": "Some of these results are doubtful; see the notes after them.", "structure": {"cell": {"a": 10.745, "c": 7.806}, "sites": [["Na", "8h", 0.1286, 0.1835, 0], ["Ti", "4e", 0, 0, 0.2564], ["Si", "16i", 0.012, 0.6914, 0.3078], ["O", "2a", 0, 0, 0], ["O", "2b", 0, 0, 0.5], ["O", "8h", 0.1968, 0.5444, 0], ["O", "16i", 0.0511, 0.8225, 0.2315], ["O", "16i", 0.0973, 0.3683, 0.1876]], "relaxed_in": "r²SCAN", "starting_structure": "a measured one from the Crystallography Open Database"}, "values": {"has_imaginary_modes": true, "most_imaginary_frequency_cm-1": -390, "most_imaginary_at": "q = (0, 0, 1) ≡ (1, 0, 0)", "highest_frequency_cm-1": 1169, "optical_frequencies_at_gamma_cm-1": [-390, 91, 114, 124, 124, 124, 125, 133, 133, 146, 146, 150, 163, 171, 177, 177, 190, 191, 192, 192, 194, 194, 200, 204, 205, 215, 230, 230, 232, 245, 245, 249, 249, 267, 275, 286, 304, 304, 307, 323, 324, 324, 324, 329, 336, 336, 338, 338, 361, 378, 378, 399, 404, 404, 419, 428, 428, 444, 444, 444, 444, 447, 464, 474, 506, 507, 517, 522, 522, 522, 522, 529, 579, 583, 644, 652, 652, 677, 677, 754, 767, 790, 813, 813, 835, 994, 994, 1006, 1012, 1012, 1012, 1013, 1018, 1021, 1021, 1022, 1025, 1083, 1093, 1093, 1115, 1115, 1118, 1118, 1128], "highest_longitudinal_frequency_at_gamma_cm-1": 1169, "frequencies_at_zone_boundary_cm-1": {"q = (0, 0, 1) ≡ (1, 0, 0)": [-390, 78, 78, 96, 96, 99, 102, 107, 125, 125, 127, 128, 138, 140, 148, 150, 150, 150, 165, 165, 184, 185, 185, 196, 200, 200, 210, 220, 220, 222, 233, 242, 245, 245, 274, 274, 279, 292, 292, 311, 311, 313, 313, 317, 332, 332, 337, 337, 337, 342, 346, 347, 354, 385, 385, 390, 405, 422, 422, 427, 430, 430, 447, 454, 454, 477, 487, 501, 514, 514, 516, 523, 530, 547, 547, 567, 583, 658, 658, 658, 674, 674, 758, 776, 788, 815, 815, 823, 979, 995, 995, 1007, 1010, 1010, 1012, 1018, 1021, 1021, 1070, 1084, 1092, 1098, 1110, 1110, 1110, 1110, 1130, 1159], "q = (1/2, 1/2, 0)": [-390, 85, 89, 95, 96, 98, 105, 121, 123, 126, 132, 132, 135, 145, 146, 153, 153, 162, 176, 177, 181, 185, 190, 193, 197, 204, 210, 214, 217, 217, 223, 238, 246, 248, 252, 262, 263, 275, 278, 296, 309, 316, 320, 320, 325, 327, 330, 335, 354, 358, 365, 374, 378, 385, 385, 403, 407, 421, 422, 428, 437, 442, 447, 460, 475, 480, 488, 488, 493, 504, 510, 516, 524, 533, 534, 590, 599, 639, 650, 668, 674, 687, 755, 772, 789, 809, 820, 832, 977, 995, 1006, 1010, 1012, 1013, 1016, 1018, 1022, 1022, 1050, 1090, 1090, 1098, 1099, 1106, 1109, 1124, 1126, 1169], "q = (1/2, 0, 1/2)": [78, 95, 96, 103, 106, 109, 116, 117, 123, 127, 134, 136, 146, 149, 150, 152, 163, 169, 174, 175, 183, 184, 188, 200, 207, 207, 213, 220, 220, 226, 236, 240, 261, 265, 272, 275, 276, 280, 287, 297, 298, 300, 305, 310, 318, 322, 339, 341, 352, 359, 372, 373, 384, 388, 402, 412, 418, 420, 425, 427, 430, 441, 442, 448, 458, 462, 485, 502, 510, 515, 516, 520, 537, 541, 553, 594, 594, 610, 636, 645, 705, 712, 762, 767, 796, 798, 806, 808, 996, 997, 998, 1008, 1009, 1009, 1018, 1018, 1023, 1025, 1057, 1076, 1083, 1092, 1096, 1097, 1118, 1122, 1132, 1163]}, "dispersion_cm-1": {"(ζ, 0, 0)": {"ζ = 0": [-390, 0, 0, 0, 91, 114, 124, 124, 125, 129, 133, 133, 146, 148, 150, 163, 171, 177, 177, "…", 1115, 1115, 1118, 1118, 1128, 1167], "ζ = 1/2*": [-390, 54, 65, 92, 102, 102, 104, 119, 121, 129, 132, 137, 146, 146, 149, "…", 1113, 1115, 1119, 1128, 1165], "ζ = 1": [-390, 78, 78, 96, 96, 99, 102, 107, 125, 125, 127, 128, 138, 140, 148, 150, 150, 150, 165, 165, "…", 1098, 1110, 1110, 1110, 1110, 1130, 1159]}, "(ζ, ζ, 0)": {"ζ = 0": [-390, 0, 0, 0, 91, 114, 124, 124, 125, 129, 133, 133, 146, 148, 150, 163, 171, 177, 177, "…", 1115, 1115, 1118, 1118, 1128, 1167], "ζ = 1/4*": [-390, 47, 51, 61, 98, 109, 111, 121, 127, 128, 135, 139, 145, 151, 154, "…", 1110, 1121, 1122, 1124, 1168], "ζ = 1/3*": [-390, 63, 67, 79, 98, 107, 112, 120, 122, 127, 134, 138, 145, 150, 150, "…", 1108, 1116, 1123, 1125, 1169], "ζ = 1/2": [-390, 85, 89, 95, 96, 98, 105, 121, 123, 126, 132, 132, 135, 145, 146, "…", 1106, 1109, 1124, 1126, 1169]}, "(0, 0, ζ)": {"ζ = 0": [0, 0, 0, 76, 91, 124, 124, 124, 125, 133, 133, 134, 146, 146, 150, 163, 171, 177, 177, 190, 191, "…", 1093, 1093, 1115, 1115, 1118, 1128, 1169], "ζ = 1/2*": [71, 71, 100, 100, 102, 109, 115, 123, 125, 125, 131, 135, 135, 139, 144, 158, 158, 163, 175, 179, "…", 1092, 1092, 1111, 1120, 1123, 1123, 1163], "ζ = 1": [-390, 78, 78, 96, 96, 99, 102, 107, 125, 125, 127, 128, 138, 140, 148, 150, 150, 150, 165, 165, "…", 1098, 1110, 1110, 1110, 1110, 1130, 1159]}}, "density_of_states": {"bin_width_cm-1": 100, "percent_of_modes": [3, 19, 15, 14, 12, 8, 4, 4, 3, 2, 12, 5], "percent_imaginary": 0.6}, "mean_frequency_cm-1": null, "zero_point_energy_meV_per_atom": null, "vibrational_entropy_J_per_K_mol_atoms": null, "isochoric_heat_capacity_J_per_K_mol_atoms": null}, "ground_state": {"method": "r²SCAN", "program": "our DFT code", "energy_above_hull_meV_per_atom": 11, "magnetic_order": "none"}, "notes_on_the_results": {"notes": ["There are imaginary modes at 3 of the 4 wavevectors that were calculated. The lowest calculated mode is 390i cm⁻¹ at the zone-boundary point q = (0, 0, 1) ≡ (1, 0, 0). It has 55% of its kinetic energy on Ti and 45% on O, and moves the atoms mostly along c. O moves furthest. So the crystal would distort at 0 K.", "The sums over the modes don't count as values, since they need every mode to be real. With every imaginary mode, which is 0.6% of all, taken as a real one of the same size, the sums over the zone give a mean frequency of 484 cm⁻¹, a zero-point energy of 90.1 meV per atom, and at 298 K an entropy of 15.8 and a heat capacity of 16.4 J/(K·mol of atoms). The lowest gap in the spectrum runs from 716 to 754 cm⁻¹."]}, "run_times": {"this_property": ["Our DFT code, r²SCAN single point (36 atoms, 32 k-points): 21 s on 4 vCPUs (AMD EPYC).", "Our DFT code, r²SCAN single point, 134 runs: from 7 s (36 atoms, 32 k-points) to 49 s (72 atoms, 16 k-points) on 16 vCPUs, summing to 49 min.", "Our DFT code, r²SCAN DFPT permittivity and Born charges with their ground state (36 atoms, 3×3×3 k-mesh, further k-points of its own for the field's response): 25 s on 16 vCPUs (AMD EPYC).", "phonopy, phonon spectrum and thermal properties from given force constants (36 atoms): 18 s on 4 vCPUs (AMD EPYC).", "phonopy, phonon density of states from given force constants (36 atoms): 9 s on 4 vCPUs (AMD EPYC).", "phonopy, phonon dispersion from given force constants (36 atoms): 3 s on 4 vCPUs (AMD EPYC).", "Together these used 13 vCPU-hours."]}}